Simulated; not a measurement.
{"formula": "Y6GeAs2Se3", "space_group": "C2/m", "property": "relaxed structure and formation energy", "method": {"name": "r²SCAN", "program": "dft", "known_error": "On compounds other than oxides and halides in our tests, it missed measured formation enthalpies by 0.06 eV per atom and volumes by 1.6% on average. Its competing phases and elements may have used any of our builds. Put on one zero, their energies agreed within 0.13 meV per atom in nine of ten, but about one magnetic run in fifty ended in another state."}, "notes": ["A learned potential took the relaxation's first steps, and DFT finished it. No distortion of lower symmetry was looked for, except any that an order of spins or orbitals brings, so the crystal may be unstable against one.", "The hull is built from a list of measured and predicted phases of these elements, in the same method. Most of those were relaxed by a learned potential and then loosely by DFT, which in a few left the potential's cell as it was.", "In our tests the cohesive energies of 22 transition metals missed by 0.4 eV per atom on average, and a compound carries its elements' errors in proportion.", "The states at the Fermi level are averaged over about 0.1 eV.", "A label such as Y1 counts that element's sites, in the structure's order.", "The formation energy is relative to hcp Y (ferromagnetic in r²SCAN, unlike the real metal; the moments lower that metal by about 40 meV per Y atom), diamond Ge, black As (not its usual form) and trigonal Se.", "Our list of phases has no other structure of this formula, so none was compared."], "values": {"formation_energy_eV_per_atom": -1.88, "energy_above_hull_meV_per_atom": 6, "cohesive_energy_eV_per_atom": 5.37, "band_gap_eV": 0.0, "states_at_fermi_level_per_eV_per_atom": 0.28, "unenhanced_sommerfeld_coefficient_mJ_per_K2_per_mol_of_atoms": 0.66, "density_g_per_cm3": 5.59, "volume_Å3_per_atom": 24.59, "magnetic_order": "none", "dimensions_of_bonding": 3, "is_polar": false, "nearest_neighbours_Å": {"Y–Ge": 2.83, "Y–As": 2.86, "Y–Se": 2.95}, "neighbours": {"Y1": "1 Ge at 2.83 Å, 2 As at 2.87 Å and 3 Se (2 at 2.96 and 1 at 2.97 Å)", "Y2": "3 As at 2.86 Å and 3 Se at 2.95 Å [YAs₃Se₃ octahedron]", "Y3": "2 Ge at 2.84 Å, 1 As at 2.88 Å and 3 Se at 2.97 Å", "Ge": "6 Y (2 at 2.83 and 4 at 2.84 Å) [octahedron]", "As": "6 Y (3 at 2.86, 2 at 2.87 and 1 at 2.88 Å)", "Se1 and Se2": "6 Y at 2.95 to 2.97 Å"}, "shortest_distances_of_other_pairs_Å": {"Y–Y": 3.94}, "lowest_mixture_of_other_formulas": [{"formula": "Y3As2Se", "space_group": "Immm", "share_of_atoms": 0.5, "formation_energy_eV_per_atom": -1.952, "structure_is_from": "OQMD"}, {"formula": "Y3GeSe2", "space_group": "Immm", "share_of_atoms": 0.5, "formation_energy_eV_per_atom": -1.82, "structure_is_from": "OQMD"}], "energy_above_that_mixture_meV_per_atom": 6}, "structure": {"cell": {"a": 17.946, "b": 4.106, "c": 8.235, "beta": 103.44}, "sites": [["Y", "4i", 0.162, 0, 0.0882], ["Y", "4i", 0.1691, 0, 0.5764], ["Y", "4i", 0.498, 0, 0.7599], ["Ge", "2a", 0, 0, 0], ["As", "4i", 0.3328, 0, 0.6656], ["Se", "2c", 0, 0, 0.5], ["Se", "4i", 0.3321, 0, 0.1674]], "relaxed_in": "r²SCAN", "before_relaxation": {"source": "a calculated one from the Alexandria database", "space_group": "C2/m", "cell": {"a": 17.996, "b": 4.123, "c": 8.251, "beta": 103.45}, "sites": [["Y", "4i", 0.1624, 0, 0.088], ["Y", "4i", 0.1692, 0, 0.5765], ["Y", "4i", 0.4981, 0, 0.7592], ["Ge", "2a", 0, 0, 0], ["As", "4i", 0.3329, 0, 0.6659], ["Se", "2c", 0, 0, 0.5], ["Se", "4i", 0.3321, 0, 0.1674]]}}, "notes_on_the_results": {"notes": ["Through its 2 As and 3 Se, Y1 shares edges with 8 Y, and corners with 9 Y (Y–As/Se–Y 86 to 179°). Through its 3 As and 3 Se, Y2 shares edges with 12 Y, and corners with 6 Y (Y–As/Se–Y 178 to 180°). Through its 1 As and 3 Se, Y3 shares edges with 5 Y, and corners with 10 Y (Y–As/Se–Y 86 to 180°). That count leaves out Ge.", "No lower state came from starting with parallel spins."]}, "run_times": {"relaxation_and_ground_state": ["The learned potential PET-MAD, first guess at the structure, which DFT may not use (12 atoms): 14 s on 4 vCPUs (AMD EPYC).", "r²SCAN single point, 2 runs (12 atoms): 17 s (135 k-points, light settings) and 18 s (36 k-points, spin-polarised) on 4 vCPUs (AMD EPYC).", "r²SCAN single point, 3 runs (12 atoms): from 9 s (135 k-points, spin-polarised, light settings) to 13 s (288 k-points) on 16 vCPUs (AMD EPYC), summing to 32 s.", "r²SCAN relaxation (12 atoms, 162 k-points, 4 steps): 16 s on 16 vCPUs (AMD EPYC).", "r²SCAN single point with band energies (12 atoms, 160 k-points, bands at 225 k-points): 17 s on 16 vCPUs (AMD EPYC).", "Together these used 21 vCPU-minutes."]}}